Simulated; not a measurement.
{"formula": "K2CePd3S6", "space_group": "Fmmm", "property": "relaxed structure and formation energy", "method": {"name": "r²SCAN+rVV10", "program": "dft", "known_error": "On compounds with a large volume per atom in our tests, it missed measured formation enthalpies by 0.06 eV per atom and volumes by 1.7% on average. Its competing phases and elements may have used any of our builds. Put on one zero, their energies agreed within 0.13 meV per atom in nine of ten, but about one magnetic run in fifty ended in another state."}, "notes": ["A learned potential took the relaxation's first steps, and DFT finished it. No distortion of lower symmetry was looked for, except any that an order of spins or orbitals brings, so the crystal may be unstable against one.", "The hull is built from a list of measured and predicted phases of these elements, in the same method. Most of those were relaxed by a learned potential and then loosely by DFT, which in a few left the potential's cell as it was.", "In our tests the cohesive energies of 22 transition metals missed by 0.4 eV per atom on average, and a compound carries its elements' errors in proportion.", "A label such as K1 counts that element's sites, in the structure's order.", "Our list of phases has no other structure of this formula, so none was compared.", "r²SCAN leaves the 4f electron of trivalent Ce at the Fermi level, which can make an insulator a metal. A partly filled 4f shell has several states in r²SCAN, and a calculation can end in one that is up to 0.1 eV per atom above the lowest."], "caution": "Some of these results are doubtful; see the notes after them.", "structure": {"cell": {"a": 9.762, "b": 13.811, "c": 16.813}, "sites": [["K", "8f", 0.25, 0.25, 0.25], ["K", "8h", 0, 0.2059, 0], ["Ce", "8i", 0, 0, 0.3298], ["Pd", "8g", 0.3258, 0, 0], ["Pd", "16n", 0.1606, 0, 0.1552], ["S", "16m", 0, 0.1171, 0.1954], ["S", "32p", 0.1924, 0.1171, 0.3999]], "relaxed_in": "r²SCAN+rVV10", "before_relaxation": {"source": "a guess, made by putting other elements into another crystal's structure, and relaxing or resizing it with learned potentials", "space_group": "Fmmm", "cell": {"a": 9.891, "b": 14.412, "c": 17.033}, "sites": [["K", "8f", 0.25, 0.25, 0.25], ["K", "8h", 0, 0.2028, 0], ["Ce", "8i", 0, 0, 0.3318], ["Pd", "8g", 0.3209, 0, 0], ["Pd", "16n", 0.1593, 0, 0.1564], ["S", "16m", 0, 0.1112, 0.1981], ["S", "32p", 0.195, 0.1111, 0.3996]]}}, "values": {"formation_energy_eV_per_atom": -1.16, "energy_above_hull_meV_per_atom": 0, "cohesive_energy_eV_per_atom": 4.33, "band_gap_eV": 0.91, "gap_is_direct": false, "least_direct_gap_eV": 0.95, "density_g_per_cm3": 4.28, "volume_Å3_per_atom": 23.61, "magnetic_order": "none", "dimensions_of_bonding": 3, "is_polar": false, "nearest_neighbours_Å": {"Pd–S": 2.34, "Ce–S": 2.74, "K–S": 3.17}, "neighbours": {"K1": "8 S (4 at 3.17 and 4 at 3.19 Å)", "K2": "10 S (6 at 3.51 and 4 at 3.65 Å)", "Ce": "6 S (4 at 2.74 and 2 at 2.78 Å) and 6 Pd (2 at 3.32 and 4 at 3.33 Å) [CeS₆ trigonal prism]", "Pd1 and Pd2": "4 S at 2.34 to 2.35 Å, 2 Pd at 3.07 to 3.14 Å and 2 Ce at 3.32 to 3.33 Å [PdS₄ square]", "S1 and S2": "2 Pd at 2.34 to 2.35 Å (82 to 84° apart), 1 Ce at 2.74 to 2.78 Å and 3 K at 3.17 to 3.65 Å"}, "shortest_distances_of_other_pairs_Å": {"K–Pd": 3.9}, "lowest_mixture_of_other_formulas": [{"formula": "PdS", "space_group": "P4_2/m", "share_of_atoms": 0.5, "formation_energy_eV_per_atom": -0.469, "structure_is_from": "the Materials Project"}, {"formula": "K2CeS3", "space_group": "C2/m", "share_of_atoms": 0.5, "formation_energy_eV_per_atom": -1.848, "structure_is_from": "Alexandria"}], "energy_above_that_mixture_meV_per_atom": -2}, "notes_on_the_results": {"notes": ["Through its 6 S, Ce shares edges with 6 Pd. Through its 4 S, each Pd shares edges with 2 Ce and 2 Pd. That count leaves out K.", "The formation energy is relative to bcc K, fcc Ce, fcc Pd (ferromagnetic in r²SCAN+rVV10, unlike the real metal; the moments lower that metal by about 10 meV per Pd atom) and orthorhombic S₈.", "The relaxed crystal is itself among the listed phases, one built by analogy with a form of K₂Pd₃US₆.", "No moments survive from a start with parallel spins.", "The band gap is indirect, from a point near k = (0.68, 0, 0) to Γ. The least direct gap lies at a point near k = (0.68, 0, 0). Here k is in the reciprocal axes of the conventional cell.", "At its size, the gap in r²SCAN+rVV10 is typically 20 to 40% too narrow, by our tests, and can be under half the real one.", "Its Ce comes out tetravalent, with no moment, which is doubtful in a compound without N, O, F or Cl: in our tests Ce was trivalent in all 30 such compounds that had a gap and a measured structure, though most of their formulas ask for that. So the real crystal, if it exists, may have moments on Ce, and then a narrower gap or none, whatever the method's usual error."]}, "run_times": {"relaxation_and_ground_state": ["The learned potential PET-MAD, first guess at the structure, which DFT may not use (24 atoms): 14 s on 4 vCPUs (Intel Xeon).", "r²SCAN+rVV10 single point, 3 runs (24 atoms): from 25 s (72 k-points) to 36 s (128 k-points) on 16 vCPUs (Intel Xeon), summing to 87 s.", "r²SCAN+rVV10 relaxation (24 atoms, 45 k-points, 5 steps): 17 s on 16 vCPUs (Intel Xeon).", "r²SCAN+rVV10 single point with band energies, 2 runs (24 atoms, 45 k-points): 40 s (bands at 53 k-points) and 42 s (bands at 45 k-points) on 16 vCPUs (Intel Xeon).", "Together these used 51 vCPU-minutes."]}}